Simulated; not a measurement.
{"material": "Ti3AlN", "space_group": "Pm-3m (221)", "method": "Plane-wave PAW DFT in our DFT code, on a perfect, fully ordered crystal, which may really be disordered, or stable only at another pressure or temperature. The main method, r²SCAN, relaxed it at 0 K within its space group, and searched its primitive cell for a lower electronic or magnetic state. Its Fermi surface is in r²SCAN, PBEsol, LAK (the meta-GGA of Lebeda, Aschebrock and Kümmel) and HSE06, all from that structure and any moments, with no further search. Spin–orbit coupling is left out unless it's named. The interpolated bands were cut into sheets at a row of energies, for a thermal mean at 295 K, and Chambers's formula was summed over the electrons' semiclassical orbits on them, without magnetic breakdown. Except in any section on phonons, the scattering isn't calculated. Every state is assumed to have either the same mean free path λ or the same relaxation time, whose size then cancels from the weak-field Hall coefficient.", "definitions": "The Hall tensor R is that of E = (R B) × J, and is negative for electrons. Its mean is a third of its trace. The Hall density is 1/|eR|, from that mean, and counts the carriers only for a single round pocket. ρλ is the resistivity times an equal path, and its mean is that of the mean conductivity. The Hall mobility is the size of the mean R over the mean resistivity, so in an anisotropic metal it mixes directions. It's left out where the anisotropy is extreme, or puts it above the mobility for every choice of axes. The ballistic conductance is per area of the named plane. x lies along a, y in the plane of a and b, and z at right angles to both.", "tests": "Our tests, as shares of a Hall tensor's largest component (or of 0.5e-10 m³/C, if that is more), for assumed scattering: in the main method, finer meshes and sheets moved about 4,000 metals' tensors at 0 K by a median 0.3%, about one in 100 by over 10%, and the worst by 56%. Our own sum over the triangles stands in for the orbits where the usual sheets failed, where ρλ differs over tenfold between directions, or where the tensors at 0 and 295 K lie very far apart. In PBEsol, VASP with BoltzTraP2 repeated 131 cells of up to 8 atoms within a median 2.5% for equal paths and 5% for equal times, though a tenth were over about 20% off, and the worst 73%. The finer settings moved the mean transverse magnetoresistance at 100 T nm by a median 0.3% of itself and up to 20%, where it's over 0.001%. HSE06's k-mesh is twice as coarse as the others', and neither it nor the phonons' meshes were tested.", "lab_check": "Our Hall coefficients missed their lab check, which was fixed beforehand for equal paths. In 15 nonmagnetic compounds at room temperature, two of them silicides and none an aluminide, the main method's differed from the measured ones by a median 59%, with one sign wrong, and 5 of 14 elements' signs were wrong too. For equal times the compounds' differed by 57%, with no sign wrong. With the phonons' own scattering they differed by 39%, with no sign wrong, in the 14 that gave a value. Most of the measurements are of films or were read off figures, and three doubtful ones were left out. Other studies of three of our worst misses, which we looked for only afterwards, differ from those used by up to tenfold and lie nearer to ours, so these figures may overstate our errors up to twofold.", "doubts": ["Some of these results are doubtful; see the notes after them."], "with_the_phonons'_scattering": {"method": "The linearised Boltzmann equation was solved at 295 K, at each functional's own 0 K lattice and without spin–orbit coupling, with harmonic phonons and their couplings from density-functional perturbation theory. It leaves out thermal expansion, anharmonicity, defects and all other scattering. The mean free path is ρλ over the resistivity, averaged over three axes.", "no_result": {"r²SCAN": "Its harmonic phonons have imaginary modes, of up to 15i meV, beside which the scattering has no converged value."}}, "Hall_coefficient_at_295_K_for_assumed_scattering_1e-10_m3_C": {"r²SCAN": {"equal_mean_free_paths": 4.17, "equal_relaxation_times": 8.08}, "PBEsol": {"equal_mean_free_paths": 4.63, "equal_relaxation_times": 7.81}, "LAK": {"equal_mean_free_paths": 2.88, "equal_relaxation_times": 6.63}, "HSE06": {"equal_mean_free_paths": 1.01, "equal_relaxation_times": 3.22}}, "its_mean_for_equal_paths": {"sign": "All 4 methods with a value have it positive, though they share that assumption.", "range_across_methods_1e-10_m3_C": 3.62, "as_percent_of_their_mean_size": 110.0}, "from_that_mean": {"r²SCAN": {"sign": "as of holes", "Hall_density_1e22_per_cm3": 1.5, "Hall_density_per_atom": 0.208, "Hall_mobility_for_each_nm_of_path_cm2_V_s": 2.01}, "PBEsol": {"sign": "as of holes", "Hall_density_1e22_per_cm3": 1.35, "Hall_density_per_atom": 0.188, "Hall_mobility_for_each_nm_of_path_cm2_V_s": 2.13}, "LAK": {"sign": "as of holes", "Hall_density_1e22_per_cm3": 2.17, "Hall_density_per_atom": 0.302, "Hall_mobility_for_each_nm_of_path_cm2_V_s": 1.44}, "HSE06": {"sign": "as of holes", "Hall_density_1e22_per_cm3": 6.2, "Hall_density_per_atom": 0.862, "Hall_mobility_for_each_nm_of_path_cm2_V_s": 0.473}}, "by_band_in_r²SCAN_for_equal_paths": {"about": "The bands near the Fermi level, upwards in energy, but for those with next to no part. Two that a screw axis sticks together on a face of the zone count as one.", "bands": [{"percent_of_the_conductivity": 13.3, "part_of_the_mean_Hall_coefficient_1e-10_m3_C": 3.21}, {"percent_of_the_conductivity": 44.5, "part_of_the_mean_Hall_coefficient_1e-10_m3_C": 7.21}, {"percent_of_the_conductivity": 42.1, "part_of_the_mean_Hall_coefficient_1e-10_m3_C": -6.11}, {"percent_of_the_conductivity": 0.2, "part_of_the_mean_Hall_coefficient_1e-10_m3_C": -0.133}]}, "magnetoresistance": {"about": "The rise of the resistivity in a field, in % and to no finer than 0.001, for equal paths. It depends only on the field times the path. A mean is over fields and currents along x, y and z. These values have no lab check.", "transverse_mean": {"r²SCAN": {"100 T nm": 2.3, "1000 T nm": 77.0}, "PBEsol": {"100 T nm": 2.7, "1000 T nm": 82.0}, "LAK": {"100 T nm": 2.1, "1000 T nm": 71.0}, "HSE06": {"100 T nm": 2.2, "1000 T nm": 78.0}}, "longitudinal_mean": {"r²SCAN": {"100 T nm": 1.4, "1000 T nm": 24.0}, "PBEsol": {"100 T nm": 1.4, "1000 T nm": 20.0}, "LAK": {"100 T nm": 1.3, "1000 T nm": 28.0}, "HSE06": {"100 T nm": 1.3, "1000 T nm": 32.0}}}, "Fermi_surface": {"r²SCAN": {"rho_lambda_1e-16_ohm_m2": 20.7, "mean_speed_1e5_m_s": 2.01, "ballistic_conductance_1e15_S_m2": {"(001)": 0.366, "(110)": 0.356, "(111)": 0.361}}, "PBEsol": {"rho_lambda_1e-16_ohm_m2": 21.7, "mean_speed_1e5_m_s": 1.87, "ballistic_conductance_1e15_S_m2": {"(001)": 0.348, "(110)": 0.341, "(111)": 0.345}}, "LAK": {"rho_lambda_1e-16_ohm_m2": 20.0, "mean_speed_1e5_m_s": 2.09, "ballistic_conductance_1e15_S_m2": {"(001)": 0.381, "(110)": 0.369, "(111)": 0.374}}, "HSE06": {"rho_lambda_1e-16_ohm_m2": 21.3, "mean_speed_1e5_m_s": 2.57, "ballistic_conductance_1e15_S_m2": {"(001)": 0.356, "(110)": 0.346, "(111)": 0.352}}}, "at_0_K": {"Hall_coefficient_1e-10_m3_C": {"r²SCAN": {"equal_mean_free_paths": 4.39, "equal_relaxation_times": 9.56}}, "largest_change_of_a_component_with_finer_meshes_and_sheets_in_r²SCAN": {"equal_mean_free_paths": {"1e-10_m3_C": 0.01, "percent_of_the_largest_component": 0.2}, "equal_relaxation_times": {"1e-10_m3_C": 0.026, "percent_of_the_largest_component": 0.3}}}, "copper_calculated_likewise": {"Hall_coefficient_at_295_K_1e-10_m3_C": {"with_the_phonons'_scattering": {"r²SCAN": -0.399, "PBEsol": -0.389, "RPBE": -0.477}, "equal_mean_free_paths": {"r²SCAN": -0.357, "PBEsol": -0.358, "LAK": -0.35, "HSE06": -0.375}, "equal_relaxation_times": {"r²SCAN": -0.452, "PBEsol": -0.453, "LAK": -0.444, "HSE06": -0.472}}, "transverse_magnetoresistance_at_100_T_nm_percent": {"r²SCAN": 0.027, "PBEsol": 0.027, "LAK": 0.027, "HSE06": 0.028}}, "structure_in_r²SCAN": {"conventional_cell": {"lengths_A": [4.1118, 4.1118, 4.1118], "angles_deg": [90.0, 90.0, 90.0]}, "primitive_vectors_A": [[4.1118, 0.0, 0.0], [0.0, 4.1118, 0.0], [0.0, 0.0, 4.1118]], "fractional_sites": [["Ti", 0.0, 0.5, 0.5], ["Ti", 0.5, 0.0, 0.5], ["Ti", 0.5, 0.5, 0.0], ["Al", 0.0, 0.0, 0.0], ["N", 0.5, 0.5, 0.5]]}, "notes_on_the_results": {"doubts": ["In HSE06 the program warned of a possible lower state, with a gap or unpaired spins, though true metals can get that warning too. None was searched for.", "Its lattice has imaginary harmonic phonons at 295 K in r²SCAN, of up to 15i meV. Whether the real crystal keeps this structure wasn't calculated."]}, "run_times": ["r²SCAN relaxation of the crystal, with a search for lower electronic states, in our DFT code (5 atoms): 78 s on 32 vCPUs (AMD EPYC).", "r²SCAN Fermi sheets at 295 K, with their orbits in a magnetic field, in our DFT code (5 atoms): 339 s on 16 vCPUs (Intel Xeon).", "r²SCAN Fermi sheets at 0 K, with their orbits in a magnetic field, in our DFT code, 2 runs (5 atoms): 5 to 23 s each on 16 vCPUs (AMD EPYC 9755, AMD EPYC 9R45).", "PBEsol Fermi sheets at 295 K, with their orbits in a magnetic field, in our DFT code (5 atoms): 93 s on 16 vCPUs (AMD EPYC).", "LAK Fermi sheets at 295 K, with their orbits in a magnetic field, in our DFT code (5 atoms): 88 s on 16 vCPUs (AMD EPYC).", "HSE06 Fermi sheets at 295 K, with their orbits in a magnetic field, in our DFT code (5 atoms): 140 s on 16 vCPUs (Intel Xeon).", "r²SCAN phonons and their Hall coefficient, in our DFT code (5 atoms): 1,121 s on 32 vCPUs (AMD EPYC)."]}